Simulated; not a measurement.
{"formula": "Sb2Se3", "space_group": "R-3c", "property": "spin–orbit splittings at the band edges", "method": {"name": "r²SCAN with spin–orbit coupling", "program": "dft", "known_error": "In our tests on 11 semiconductors with no atom heavier than tellurium, r²SCAN's split-off energies were typically 5% under the measured ones (in Carrier and Wei, arXiv:cond-mat/0403409), while its gaps are usually too narrow, and its spin splittings have had only one test against measurement (Sakano et al., arXiv:1205.3005)."}, "notes": ["The bands, and so the gap, were made self-consistent with spin–orbit coupling, with no atom moved.", "The crystal has an inversion, which with time reversal keeps every level twofold, so no band's spins are split.", "Coordinates of k are in the reciprocal axes of the conventional cell.", "The remaining notes are on the crystal's structure and ground state.", "The ground state's two gaps alone don't show whether spin–orbit coupling has inverted the bands."], "caution": "The crystal's structure or ground state is in some doubt; see the notes after the results.", "structure": {"cell": {"a": 7.324, "c": 19.223}, "sites": [["Sb", "12c", 0, 0, 0.1577], ["Se", "18e", 0.2922, 0, 0.25]], "relaxed_in": "r²SCAN+rVV10", "starting_structure": "a calculated one from the Alexandria database"}, "values": {"r²SCAN_gap_without_the_coupling_eV": 0.13, "r²SCAN_gap_with_the_coupling_eV": 0.09, "valence_top_at": "near k = (0, 0, 0.56)", "conduction_bottom_at": "near k = (0, 0.31, 0.75)", "valence_spin_splitting_meV": 0, "valence_spin_splitting_coefficient_α_eV_Å": 0, "conduction_spin_splitting_meV": 0, "conduction_spin_splitting_coefficient_α_eV_Å": 0}, "measured": ["Measured on Sb2Se3 (orthorhombic, Pnma): band gap 1.2 eV (0 K, approximate).", "Measured on Sb2Se3 (phase not stated): band gap 1.2 eV (direct, approximate value).", "Measured on Sb2Se3 (Pnma): band gap 1.2 eV (300 K)."], "ground_state": {"method": "r²SCAN+rVV10", "program": "dft", "energy_above_hull_meV_per_atom": 115, "magnetic_order": "none"}, "notes_on_the_results": {"notes": ["Without the coupling, neither edge is a threefold level that lies clear of the other bands, so no split-off energy is given.", "The remaining notes are on the crystal's structure and ground state.", "The crystal lies 115 meV per atom above another structure of this formula, a measured one (COD 1537807) in space group Pnma, whose strongest bonds, judged by their lengths, form chains.", "In r²SCAN+rVV10, a gap as narrow as this crystal's is often half the real one, or less."]}, "run_times": {"this_property": ["r²SCAN single point, 2 runs (10 atoms): 7 s (50 k-points) and 10 s (5×5×5 k-mesh) on 4 vCPUs (AMD EPYC).", "r²SCAN single point with band energies, 4 runs (10 atoms, 108 k-points): from 12 s (bands at 19 k-points) to 18 s (bands at 62 k-points) on 4 vCPUs (AMD EPYC), summing to 61 s.", "r²SCAN+SOC single point with band energies (10 atoms, 4×4×4 k-mesh, with a search for the band edges over many further k-points): 13 s on 16 vCPUs (AMD EPYC).", "Together these used 8.7 vCPU-minutes."]}}